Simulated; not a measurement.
{"formula": "NaLi2AlH6", "space_group": "R3", "property": "Bader charges", "method": {"name": "r²SCAN, with Bader's analysis of the density", "program": "our DFT code", "known_error": "In our tests on over 100 crystals, our DFT code's and VASP's mean charges of an element differed by 0.01 e in the median, and by about 0.3 e at most, in perchlorates, where our DFT code's match a calculation with all the electrons."}, "notes": ["A Bader charge is not an oxidation state: in a salt it's usually smaller, and in an alloy it also counts how the atoms share the space.", "Our own script averages the atoms' charges, and gives any maximum of the density on a bond between two like atoms of a non-metal or metalloid to those atoms.", "The remaining notes are on the crystal's structure and ground state.", "The gap in r²SCAN is typically 20 to 30% too narrow, by our tests."], "structure": {"cell": {"a": 4.934, "c": 13.477}, "sites": [["Na", "3a", 0, 0, 0], ["Li", "3a", 0, 0, 0.2156], ["Li", "3a", 0, 0, 0.7271], ["Al", "3a", 0, 0, 0.5275], ["H", "9b", 0.0324, 0.3612, 0.1266], ["H", "9b", 0.0842, 0.71, 0.2768]], "relaxed_in": "r²SCAN", "starting_structure": "a calculated one from the Alexandria database"}, "values": {"mean_charges_e": {"Na": 0.84, "Li": 0.88, "Al": 2.37, "H": -0.83}, "mean_basin_volumes_Å3": {"Na": 9.1, "Li": 3.6, "Al": 4.6, "H": 12.3}}, "ground_state": {"method": "r²SCAN", "program": "our DFT code", "energy_above_hull_meV_per_atom": 21, "magnetic_order": "none"}, "run_times": {"this_property": ["Our DFT code, r²SCAN single point with Bader charges (10 atoms, 432 k-points): 12 s on 4 vCPUs (Intel Xeon)."]}}